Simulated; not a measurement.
{"formula": "Sc5Ge3", "space_group": "P6_3/mcm", "property": "dilute substitutional solute", "of": {"solute": "P"}, "method": {"name": "r²SCAN supercell, relaxed in a fixed cell and corrected for its strain", "program": "dft", "known_error": "In pure non-magnetic metals, plain r²SCAN missed 22 measured heats of solution by 0.13 eV on average and up to 0.5, 32 changes of volume by 0.6 Å³ and up to 3.8, with transition metals' the worst, and 18 bindings with a vacancy by 0.07 eV and up to 0.2, and all three heats at saturation were 0.3 to 0.7 eV too high; no compound was checked."}, "notes": ["One atom of P took the place of one of Ge or Sc in a supercell of 48 atoms that repeats every 9.9 Å, and the atoms were relaxed in the fixed cell. Each of three unlike sites was calculated.", "No site between the atoms was calculated. Each relaxation kept its starting symmetry, so a lower form with less would have been missed. Zero-point motion and the entropy of vibrations are left out.", "An element's sites are numbered in the order in which the structure lists them."], "structure": {"cell": {"a": 7.936, "c": 5.902}, "sites": [["Sc", "4d", "1/3", "2/3", 0], ["Sc", "6g", 0.2412, 0, 0.25], ["Ge", "6g", 0.607, 0, 0.25]], "relaxed_in": "r²SCAN", "starting_structure": "a calculated one from the Materials Project"}, "values": {"replaces": "Ge", "heat_of_solution_from_its_element_eV": -3.44, "chemical_potential_of_the_replaced_atom_for_that_heat_from_its_element_eV": -2.45, "heat_of_solution_at_saturation_eV": 0.13, "change_of_volume_Å3_per_solute_atom": -5.5}, "ground_state": {"method": "r²SCAN", "program": "dft", "energy_above_hull_meV_per_atom": 0, "magnetic_order": "none"}, "notes_on_the_results": {"notes": ["Its heat of solution on Ge is −3.44 eV, counted from black P (space group Cmce; measured enthalpies usually start from red P or else from white P, which lies higher), so dissolving it gives off heat. That is for the growth of the host that favours the solute most, with a chemical potential, counted from the element at 0 K, of −2.45 eV for Ge, in equilibrium with elemental Sc. It would be 0.03 eV on Sc2 and 1.51 eV on Sc1, in the growth that favours each. So those differences aren't site preferences. In a growth in which the host is poorest in Ge, the P prefers the site of Ge to that of Sc2 by 4.32 eV. In a growth in which the host is poorest in Sc, the P prefers the site of Ge to that of Sc2 by 2.04 eV. At saturation the heat on Ge is 0.13 eV, with chemical potentials, counted from the elements at 0 K, of −3.55 eV for P and −2.44 eV for Ge, in equilibrium with solid Sc₃P from the Materials Project and solid Sc₃P₂ from the Materials Project. The higher that is, the less dissolves.", "Relaxing moves the nearest atoms: 9 Sc by 0.02 Å inwards on average. By the cell's stress and the host's bulk modulus, each atom of P would shrink the crystal by 5.5 Å³, or 27% of a mean atom's volume. No moment was put on the solute."]}, "run_times": {"this_property": ["Choice of a supercell: 2 s on 16 vCPUs (AMD EPYC).", "r²SCAN single point (16 atoms, 525 k-points): 5 s on one H100 GPU.", "r²SCAN single point, 8 runs: from 83 s (16 atoms, 525 k-points) to 8.4 min (48 atoms, 175 k-points, spin-polarised) on 16 vCPUs (AMD EPYC), summing to 25 min.", "r²SCAN relaxation in a fixed cell, 7 runs (48 atoms, 3×3×3 k-mesh): from 48 s (4 steps) to 3.6 min (spin-polarised, 4 steps) on 16 vCPUs (AMD EPYC), summing to 10 min.", "Together these used 9.3 vCPU-hours and 5 s of an H100.", "Its runs, timed or not, include those on the perfect crystal, but not any shared ones behind its elements' energies and its competing phases."]}}